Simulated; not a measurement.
{"material": "Zr₂Si on GaAs(110)", "family": "metallic compounds on III–V and II–VI semiconductors", "design": {"semiconductor": "GaAs", "face": "(110)", "contact": "Zr2Si"}, "name": "Zr₂Si on GaAs(110)", "semiconductor": "GaAs", "semiconductor_face": "(110)", "contact": "Zr2Si", "contact_structure": "relaxed from COD 2310931", "contact_space_group": "I4/mcm", "spin": "none, so any magnetic order is left out", "terminating_element": null, "segregated_element": null, "method": "Periodic cells of alternating semiconductor and contact, each with two interfaces and its own orientation of the contact, which takes the strain. The learned potential PET-MAD chose each cell's endings and arrangement. Our DFT code then relaxed all but the semiconductor's middle in r²SCAN (PAW, 480 eV). A barrier joins r²SCAN's Fermi level to the bulk's HSE06 band edges through the electrostatic potential in that middle, with spin–orbit coupling in the valence edge. It and the interface energy are means of the cell's two interfaces. The interface energy is against the bulk semiconductor and the strained contact, whose strain energy is the learned potential's, at the chemical potentials given, which are in the middle of any range that is left free, and against the pure element for any added atoms. That with no reservoir has each cell at the potentials that favour it least, of those that the two crystals allow. A relaxation has settled once its forces are under 0.12 eV/Å and the next step promises under 0.03 eV, or once they are under 0.35 eV/Å and two steps have gained under 0.03 eV.", "check_against_measurements": {"summary": "This method failed its comparison with measurements on such contacts. Against 47 published barriers of cleanly laid contacts on III–V crystals, nearly all pure metals and two on an antimony-covered face, it was 0.30 eV off (root mean square), and 0.19 eV too low on average. The difference between two contacts on one crystal was 0.22 eV off, which is worse than the 0.17 eV of predicting none, though the difference between two semiconductors under one metal did beat that. These compounds, the ordered alloys and interface energies are unchecked. So these values are this method's, and aren't known to be a real contact's.", "properties": {}}, "notes": ["arsenic's chemical potential is against its layers as r²SCAN relaxed them, which lie much further apart than in grey arsenic", "every interface is clean and at 0 K; the search lets the outer 3 to 4 Å of each crystal mix, which for a reactive metal can take up most or all of the contact, as that may be only 11 Å thick", "the search is short and can miss the lowest arrangement, and the barriers have no image lowering or band bending", "the k-mesh is shifted to leave out the zone's centre, so states at a band's very edge aren't sampled; a negative barrier means that the Fermi level lies in the band, and its size is rough", "VASP supplied the band edges' small steps from the k-mesh to the true extrema, and the spin–orbit shift"], "caution": "Some of these results are doubtful; see the notes after them.", "electron_barrier_eV": 0.42, "hole_barrier_eV": 0.8, "hse06_band_gap_eV": 1.23, "interface_energy_J_per_m2": 0.43, "interface_energy_with_no_reservoir_J_per_m2": 0.94, "values_are": "means over the cells", "cells_without_a_result": 0, "barrier_standard_error_eV": 0.1, "barrier_standard_error_is": "from the 0.14 eV by which such a contact's cells usually scatter", "chemical_potentials_against_the_elements_eV": {"Ga": -0.45, "As": -0.45, "Zr": -0.63, "Si": -1.25}, "cells": [{"contact_face": "(101)", "contact_strains_percent": [5.3, -4.1], "area_angstrom2": 113.7, "formula": "As66Ga64Si20Zr51", "electron_barrier_eV": 0.51, "hole_barrier_eV": 0.71, "interface_energy_J_per_m2": 0.42, "k_mesh": [6, 2, 1], "largest_force_eV_per_angstrom": 0.052, "relaxation_settled": true, "thickest_mixed_layer_angstrom": 2.7, "contact_atoms": 71, "contact_atoms_over_3.6_angstrom_from_the_semiconductors": 32, "structure_from_the_learned_potential": {"lattice_angstrom": [[0.0, 5.671, 0.0], [-20.049, 0.0, 0.0], [7.215, 0.077, 38.156]], "species": ["Zr", "Zr", "Zr", "Zr", "Si", "Si", "Si", "Si", "Zr", "Zr", "Zr", "Zr", "Ga", "As", "Zr", "As", "Zr", "Ga", "As", "Ga", "As", "Zr", "As", "Zr", "Ga", "As", "Zr", "As", "As", "As", "As", "As", "Ga", "Ga", "Ga", "Ga", "Ga", "Ga", "Ga", "Ga", "Ga", "Ga", "As", "As", "As", "As", "As", "Ga", "As", "Ga", "As", "Ga", "As", "Ga", "As", "Ga", "As", "Ga", "As", "Ga", "As", "Ga", "As", "Ga", "As", "Ga", "As", "Ga", "As", "Ga", "As", "Ga", "As", "Ga", "As", "Ga", "As", "Ga", "As", "Ga", "As", "Ga", "As", "Ga", "As", "Ga", "As", "Ga", "As", "Ga", "As", "Ga", "As", "Ga", "As", "Ga", "As", "Ga", "As", "Ga", "As", "Ga", "As", "Ga", "As", "Ga", "As", "Ga", "As", "Ga", "As", "Ga", "As", "Ga", "As", "Ga", "As", "As", "As", "As", "As", "As", "Ga", "Ga", "Ga", "Ga", "Ga", "Ga", "Ga", "Ga", "Ga", "As", "As", "As", "Ga", "As", "As", "Zr", "As", "As", "As", "Ga", "Zr", "Zr", "Ga", "Zr", "Ga", "Zr", "Ga", "Ga", "Zr", "As", "As", "Zr", "Zr", "Zr", "Zr", "Si", "Si", "Si", "Si", "Zr", "Zr", "Zr", "Zr", "Zr", "Zr", "Zr", "Zr", "Si", "Si", "Si", "Si", "Zr", "Zr", "Zr", "Zr", "Zr", "Zr", "Zr", "Zr", "Si", "Si", "Si", "Si", "Zr", "Zr", "Zr", "Zr", "Zr", "Zr", "Zr", "Zr", "Si", "Si", "Si", "Si", "Zr", "Zr", "Zr", "Zr"], "cartesian_positions_angstrom": [[-0.328, 2.91, -15.101], [-5.339, 1.4, -15.18], [-15.331, 4.16, -15.027], [-10.324, 5.58, -15.101], [-5.916, 4.258, -15.042], [-10.826, 2.733, -15.108], [-1.036, 5.727, -14.858], [-16.016, 1.306, -14.952], [-18.327, 5.415, -14.456], [-3.321, 4.272, -14.45], [-13.153, 1.224, -14.426], [-8.21, 2.849, -14.455], [-12.741, 4.052, -14.109], [-7.872, 5.793, -14.051], [-2.716, 1.504, -12.894], [-0.023, 1.275, -12.917], [-17.647, 2.424, -12.875], [-0.571, 4.32, -12.519], [-15.053, 1.922, -12.787], [-5.636, 2.784, -12.658], [-16.61, 4.9, -12.446], [-5.898, 5.591, -12.286], [-11.546, 5.444, -12.394], [-10.797, 2.671, -12.435], [-8.387, 4.051, -11.95], [-3.575, 4.198, -11.799], [-14.11, 4.163, -11.768], [-18.168, 1.489, -10.194], [-1.977, 1.431, -10.125], [-14.008, 1.683, -10.088], [-5.99, 1.421, -10.071], [-9.901, 1.608, -10.052], [-8.044, 5.639, -10.051], [-16.126, 5.88, -9.976], [-3.898, 5.688, -9.806], [-11.968, 0.316, -9.863], [-20.142, 5.482, -10.155], [-1.956, 2.781, -8.063], [-18.082, 2.785, -8.089], [-6.023, 2.839, -8.009], [-9.998, 2.88, -7.982], [-14.062, 2.876, -7.963], [-12.028, 4.29, -8.06], [-16.071, 4.276, -8.071], [-8.004, 4.28, -8.018], [0.0, 4.234, -8.031], [-3.986, 4.169, -7.945], [-12.029, 0.0, -6.015], [-14.034, 1.418, -6.015], [-8.019, 0.0, -6.015], [-10.024, 1.418, -6.015], [-4.01, 0.0, -6.015], [-6.015, 1.418, -6.015], [0.0, 0.0, -6.015], [-2.005, 1.418, -6.015], [-16.039, 0.0, -6.015], [-18.044, 1.418, -6.015], [-10.024, 2.835, -4.01], [-12.029, 4.253, -4.01], [-6.015, 2.835, -4.01], [-8.019, 4.253, -4.01], [-2.005, 2.835, -4.01], [-4.01, 4.253, -4.01], [-18.044, 2.835, -4.01], [0.0, 4.253, -4.01], [-14.034, 2.835, -4.01], [-16.039, 4.253, -4.01], [-8.019, 0.0, -2.005], [-10.024, 1.418, -2.005], [-4.01, 0.0, -2.005], [-6.015, 1.418, -2.005], [0.0, 0.0, -2.005], [-2.005, 1.418, -2.005], [-16.039, 0.0, -2.005], [-18.044, 1.418, -2.005], [-12.029, 0.0, -2.005], [-14.034, 1.418, -2.005], [-6.015, 2.835, 0.0], [-8.019, 4.253, 0.0], [-2.005, 2.835, 0.0], [-4.01, 4.253, 0.0], [-18.044, 2.835, 0.0], [0.0, 4.253, 0.0], [-14.034, 2.835, 0.0], [-16.039, 4.253, 0.0], [-10.024, 2.835, 0.0], [-12.029, 4.253, 0.0], [-4.01, 0.0, 2.005], [-6.015, 1.418, 2.005], [0.0, 0.0, 2.005], [-2.005, 1.418, 2.005], [-16.039, 0.0, 2.005], [-18.044, 1.418, 2.005], [-12.029, 0.0, 2.005], [-14.034, 1.418, 2.005], [-8.019, 0.0, 2.005], [-10.024, 1.418, 2.005], [-2.005, 2.835, 4.01], [-4.01, 4.253, 4.01], [-18.044, 2.835, 4.01], [0.0, 4.253, 4.01], [-14.034, 2.835, 4.01], [-16.039, 4.253, 4.01], [-10.024, 2.835, 4.01], [-12.029, 4.253, 4.01], [-6.015, 2.835, 4.01], [-8.019, 4.253, 4.01], [0.0, 0.0, 6.015], [-2.005, 1.418, 6.015], [-16.039, 0.0, 6.015], [-18.044, 1.418, 6.015], [-12.029, 0.0, 6.015], [-14.034, 1.418, 6.015], [-8.019, 0.0, 6.015], [-10.024, 1.418, 6.015], [-4.01, 0.0, 6.015], [-6.015, 1.418, 6.015], [-8.017, 4.204, 7.977], [-16.045, 4.242, 8.018], [-12.045, 4.201, 8.006], [-3.98, 4.352, 8.069], [-0.054, 4.216, 8.034], [-5.95, 2.911, 7.964], [-2.09, 2.839, 7.974], [-18.069, 2.843, 8.017], [-10.005, 2.786, 8.066], [-14.059, 2.784, 8.086], [-12.048, 5.748, 9.852], [-7.869, 5.643, 9.91], [-15.996, 5.648, 10.023], [-0.197, 5.647, 10.052], [-5.912, 1.414, 9.867], [-18.079, 1.402, 10.075], [-9.926, 1.382, 10.124], [-3.962, 5.575, 10.294], [-2.091, 1.601, 10.077], [-14.052, 1.548, 10.277], [-20.07, 2.931, 11.077], [-16.732, 4.128, 11.847], [-12.005, 4.319, 11.97], [-7.092, 4.564, 12.056], [-6.59, 2.153, 12.082], [-11.548, 1.604, 12.396], [-18.929, 5.738, 12.581], [-1.63, 4.837, 12.592], [-4.401, 4.384, 12.811], [-8.856, 1.601, 12.971], [-14.389, 2.838, 12.979], [-13.836, 5.746, 13.085], [-16.272, 0.67, 13.092], [-9.526, 4.391, 13.29], [-19.658, 2.418, 13.67], [-4.624, 1.303, 13.535], [-2.062, 1.512, 14.378], [-17.129, 3.002, 14.5], [-6.993, 5.871, 14.528], [-12.084, 4.402, 14.808], [-12.764, 1.591, 14.95], [-2.719, 4.36, 14.969], [-7.806, 3.079, 15.058], [-17.694, 5.756, 15.099], [-10.082, 1.547, 15.395], [-0.033, 4.464, 15.314], [-5.099, 3.054, 15.486], [-14.996, 5.726, 15.585], [-19.504, 1.658, 16.478], [-4.48, 5.944, 16.485], [-9.504, 4.524, 16.691], [-14.475, 3.035, 16.652], [-1.774, 5.865, 16.916], [-6.804, 4.492, 17.07], [-11.762, 2.985, 17.167], [-16.805, 1.586, 17.019], [-2.445, 2.976, 17.3], [-7.496, 1.611, 17.411], [-12.483, 5.838, 17.492], [-17.468, 4.379, 17.416], [-0.04, 4.362, 18.646], [-5.042, 2.944, 18.702], [-10.056, 1.536, 18.848], [-15.089, 5.81, 18.816], [-0.732, 1.53, 18.967], [-5.761, 5.794, 19.036], [-10.785, 4.361, 19.206], [-15.778, 2.965, 19.148], [-3.041, 5.706, 19.431], [-8.064, 4.276, 19.567], [-13.088, 2.877, 19.622], [-18.091, 1.481, 19.49], [-17.52, 4.468, 20.74], [-2.434, 2.996, 20.658], [-7.452, 1.555, 20.826], [-12.506, 5.86, 20.883], [-19.807, 2.919, 21.148], [-4.723, 1.447, 21.174], [-9.776, 5.678, 21.27], [-14.832, 4.36, 21.249], [-0.473, 5.732, 21.342], [-5.453, 4.292, 21.365], [-10.527, 2.885, 21.647], [-15.553, 1.562, 21.637]]}, "structure_relaxed_in_r2scan": {"lattice_angstrom": [[0.0, 5.671, 0.0], [-20.049, 0.0, 0.0], [7.231, -0.054, 38.133]], "species": ["Zr", "Zr", "Zr", "Zr", "Si", "Si", "Si", "Si", "Zr", "Zr", "Zr", "Zr", "Ga", "As", "Zr", "As", "Zr", "Ga", "As", "Ga", "As", "Zr", "As", "Zr", "Ga", "As", "Zr", "As", "As", "As", "As", "As", "Ga", "Ga", "Ga", "Ga", "Ga", "Ga", "Ga", "Ga", "Ga", "Ga", "As", "As", "As", "As", "As", "Ga", "As", "Ga", "As", "Ga", "As", "Ga", "As", "Ga", "As", "Ga", "As", "Ga", "As", "Ga", "As", "Ga", "As", "Ga", "As", "Ga", "As", "Ga", "As", "Ga", "As", "Ga", "As", "Ga", "As", "Ga", "As", "Ga", "As", "Ga", "As", "Ga", "As", "Ga", "As", "Ga", "As", "Ga", "As", "Ga", "As", "Ga", "As", "Ga", "As", "Ga", "As", "Ga", "As", "Ga", "As", "Ga", "As", "Ga", "As", "Ga", "As", "Ga", "As", "Ga", "As", "Ga", "As", "Ga", "As", "As", "As", "As", "As", "As", "Ga", "Ga", "Ga", "Ga", "Ga", "Ga", "Ga", "Ga", "Ga", "As", "As", "As", "Ga", "As", "As", "Zr", "As", "As", "As", "Ga", "Zr", "Zr", "Ga", "Zr", "Ga", "Zr", "Ga", "Ga", "Zr", "As", "As", "Zr", "Zr", "Zr", "Zr", "Si", "Si", "Si", "Si", "Zr", "Zr", "Zr", "Zr", "Zr", "Zr", "Zr", "Zr", "Si", "Si", "Si", "Si", "Zr", "Zr", "Zr", "Zr", "Zr", "Zr", "Zr", "Zr", "Si", "Si", "Si", "Si", "Zr", "Zr", "Zr", "Zr", "Zr", "Zr", "Zr", "Zr", "Si", "Si", "Si", "Si", "Zr", "Zr", "Zr", "Zr"], "cartesian_positions_angstrom": [[-0.295, 3.01, -15.15], [-5.348, 1.494, -15.222], [-15.329, 4.312, -15.05], [-10.333, 5.701, -15.144], [-5.941, 4.383, -15.042], [-10.838, 2.84, -15.113], [-1.046, 5.849, -14.868], [-16.011, 1.476, -14.956], [-18.328, 5.585, -14.481], [-3.353, 4.39, -14.515], [-13.179, 1.316, -14.408], [-8.239, 2.9, -14.506], [-12.736, 4.158, -14.135], [-7.87, 5.856, -14.034], [-2.722, 1.648, -12.908], [-0.05, 1.411, -12.897], [-17.658, 2.552, -12.843], [-0.234, 4.388, -12.525], [-15.054, 2.084, -12.745], [-5.642, 2.929, -12.77], [-16.608, 5.016, -12.516], [-5.851, 5.763, -12.292], [-11.534, 5.582, -12.488], [-10.711, 2.814, -12.44], [-8.142, 3.978, -11.942], [-3.614, 4.292, -11.862], [-14.056, 4.352, -11.792], [-18.151, 1.537, -10.183], [-2.008, 1.452, -10.111], [-13.951, 1.719, -10.091], [-5.986, 1.442, -10.047], [-9.918, 1.568, -10.071], [-8.033, 5.625, -10.064], [-16.1, 5.941, -10.005], [-3.905, 5.693, -9.774], [-11.968, 0.259, -9.87], [-20.128, 5.537, -10.168], [-1.957, 2.788, -8.057], [-18.078, 2.817, -8.078], [-6.033, 2.847, -7.992], [-10.001, 2.861, -8.004], [-14.064, 2.88, -7.949], [-12.029, 4.272, -8.036], [-16.06, 4.299, -8.093], [-8.016, 4.278, -8.02], [-0.003, 4.263, -8.036], [-3.992, 4.167, -7.93], [-12.029, 0.0, -6.015], [-14.034, 1.418, -6.015], [-8.019, 0.0, -6.015], [-10.024, 1.418, -6.015], [-4.01, 0.0, -6.015], [-6.015, 1.418, -6.015], [0.0, 0.0, -6.015], [-2.005, 1.418, -6.015], [-16.039, 0.0, -6.015], [-18.044, 1.418, -6.015], [-10.024, 2.835, -4.01], [-12.029, 4.253, -4.01], [-6.015, 2.835, -4.01], [-8.019, 4.253, -4.01], [-2.005, 2.835, -4.01], [-4.01, 4.253, -4.01], [-18.044, 2.835, -4.01], [0.0, 4.253, -4.01], [-14.034, 2.835, -4.01], [-16.039, 4.253, -4.01], [-8.019, 0.0, -2.005], [-10.024, 1.418, -2.005], [-4.01, 0.0, -2.005], [-6.015, 1.418, -2.005], [0.0, 0.0, -2.005], [-2.005, 1.418, -2.005], [-16.039, 0.0, -2.005], [-18.044, 1.418, -2.005], [-12.029, 0.0, -2.005], [-14.034, 1.418, -2.005], [-6.015, 2.835, 0.0], [-8.019, 4.253, 0.0], [-2.005, 2.835, 0.0], [-4.01, 4.253, 0.0], [-18.044, 2.835, 0.0], [0.0, 4.253, 0.0], [-14.034, 2.835, 0.0], [-16.039, 4.253, 0.0], [-10.024, 2.835, 0.0], [-12.029, 4.253, 0.0], [-4.01, 0.0, 2.005], [-6.015, 1.418, 2.005], [0.0, 0.0, 2.005], [-2.005, 1.418, 2.005], [-16.039, 0.0, 2.005], [-18.044, 1.418, 2.005], [-12.029, 0.0, 2.005], [-14.034, 1.418, 2.005], [-8.019, 0.0, 2.005], [-10.024, 1.418, 2.005], [-2.005, 2.835, 4.01], [-4.01, 4.253, 4.01], [-18.044, 2.835, 4.01], [0.0, 4.253, 4.01], [-14.034, 2.835, 4.01], [-16.039, 4.253, 4.01], [-10.024, 2.835, 4.01], [-12.029, 4.253, 4.01], [-6.015, 2.835, 4.01], [-8.019, 4.253, 4.01], [0.0, 0.0, 6.015], [-2.005, 1.418, 6.015], [-16.039, 0.0, 6.015], [-18.044, 1.418, 6.015], [-12.029, 0.0, 6.015], [-14.034, 1.418, 6.015], [-8.019, 0.0, 6.015], [-10.024, 1.418, 6.015], [-4.01, 0.0, 6.015], [-6.015, 1.418, 6.015], [-8.023, 4.196, 7.961], [-16.034, 4.265, 8.015], [-12.04, 4.217, 8.004], [-3.99, 4.327, 8.06], [-0.043, 4.219, 8.015], [-5.962, 2.895, 7.969], [-2.096, 2.806, 8.018], [-18.041, 2.853, 8.006], [-10.013, 2.783, 8.074], [-14.051, 2.786, 8.1], [-12.052, 5.747, 9.876], [-7.875, 5.62, 9.904], [-16.004, 5.687, 10.018], [-0.1, 5.708, 9.987], [-5.908, 1.38, 9.841], [-18.087, 1.492, 10.081], [-9.914, 1.385, 10.115], [-4.006, 5.496, 10.309], [-2.098, 1.498, 10.106], [-14.054, 1.587, 10.293], [-20.167, 3.037, 10.891], [-16.692, 4.21, 11.885], [-12.033, 4.348, 11.969], [-7.101, 4.529, 12.065], [-6.546, 2.113, 12.077], [-11.56, 1.635, 12.402], [-18.944, 5.81, 12.576], [-1.548, 4.584, 12.796], [-4.412, 4.307, 12.824], [-8.85, 1.586, 12.906], [-14.388, 2.865, 13.014], [-13.837, 5.76, 13.1], [-16.265, 0.706, 13.112], [-9.559, 4.415, 13.333], [-19.641, 2.536, 13.576], [-4.555, 1.251, 13.486], [-1.999, 1.496, 14.361], [-17.1, 3.013, 14.505], [-6.99, 5.844, 14.504], [-12.063, 4.383, 14.811], [-12.776, 1.55, 14.968], [-2.72, 4.325, 14.992], [-7.812, 3.048, 15.051], [-17.711, 5.776, 15.092], [-10.081, 1.511, 15.338], [-0.02, 4.449, 15.398], [-5.094, 3.009, 15.446], [-15.01, 5.693, 15.582], [-19.506, 1.664, 16.485], [-4.475, 5.928, 16.49], [-9.505, 4.505, 16.684], [-14.482, 2.989, 16.648], [-1.778, 5.868, 16.911], [-6.802, 4.467, 17.032], [-11.762, 2.949, 17.136], [-16.819, 1.562, 16.991], [-2.441, 2.95, 17.316], [-7.512, 1.59, 17.394], [-12.503, 5.795, 17.477], [-17.49, 4.368, 17.417], [-0.043, 4.367, 18.651], [-5.061, 2.933, 18.676], [-10.049, 1.519, 18.809], [-15.082, 5.811, 18.795], [-0.734, 1.532, 18.968], [-5.77, 5.791, 18.992], [-10.79, 4.342, 19.186], [-15.786, 2.962, 19.133], [-3.056, 5.721, 19.419], [-8.066, 4.27, 19.542], [-13.09, 2.847, 19.566], [-18.091, 1.461, 19.451], [-17.506, 4.47, 20.726], [-2.426, 3.004, 20.645], [-7.442, 1.534, 20.799], [-12.486, 5.844, 20.884], [-19.794, 2.913, 21.124], [-4.715, 1.483, 21.161], [-9.76, 5.71, 21.233], [-14.81, 4.353, 21.211], [-0.504, 5.713, 21.33], [-5.436, 4.312, 21.314], [-10.513, 2.889, 21.606], [-15.554, 1.548, 21.587]]}}, {"contact_face": "(112)", "contact_strains_percent": [6.9, 5.3], "area_angstrom2": 113.7, "formula": "As65Ga60Si19Zr45", "electron_barrier_eV": 0.33, "hole_barrier_eV": 0.89, "interface_energy_J_per_m2": 0.45, "depth_of_the_deepest_atom_whose_bonding_differs_from_the_bulks_angstrom": 4.3, "k_mesh": [6, 2, 1], "largest_force_eV_per_angstrom": 0.105, "relaxation_settled": true, "thickest_mixed_layer_angstrom": 2.3, "contact_atoms": 64, "contact_atoms_over_3.6_angstrom_from_the_semiconductors": 31, "structure_from_the_learned_potential": {"lattice_angstrom": [[0.0, 5.671, 0.0], [-20.049, 0.0, 0.0], [3.796, -0.339, 36.925]], "species": ["Zr", "Zr", "Zr", "Zr", "Si", "Si", "Si", "Zr", "Zr", "Zr", "As", "Zr", "Zr", "As", "Zr", "As", "Zr", "Zr", "As", "Ga", "As", "As", "Ga", "Ga", "As", "As", "As", "Ga", "As", "Ga", "Ga", "As", "As", "Ga", "Ga", "Ga", "Ga", "As", "Ga", "As", "As", "Ga", "As", "Ga", "As", "Ga", "As", "Ga", "As", "Ga", "As", "Ga", "As", "Ga", "As", "Ga", "As", "Ga", "As", "Ga", "As", "Ga", "As", "Ga", "As", "Ga", "As", "Ga", "As", "Ga", "As", "Ga", "As", "Ga", "As", "Ga", "As", "Ga", "As", "Ga", "As", "Ga", "As", "Ga", "As", "Ga", "As", "Ga", "As", "Ga", "As", "Ga", "As", "Ga", "As", "Ga", "As", "Ga", "As", "Ga", "As", "Ga", "As", "Ga", "As", "Ga", "As", "Ga", "As", "Ga", "As", "As", "As", "As", "As", "Ga", "As", "Ga", "Ga", "Ga", "Ga", "Ga", "Ga", "As", "Ga", "Ga", "As", "Ga", "As", "As", "As", "Ga", "As", "Ga", "Zr", "As", "As", "Zr", "As", "Ga", "Zr", "As", "Zr", "Zr", "Zr", "Zr", "Si", "Zr", "Si", "Ga", "Zr", "Si", "Si", "Zr", "Zr", "Zr", "Zr", "Zr", "Zr", "Si", "Si", "Si", "Si", "Zr", "Zr", "Zr", "Zr", "Zr", "Zr", "Zr", "Zr", "Si", "Si", "Si", "Si", "Zr", "Zr", "Zr", "Zr", "Zr", "Zr", "Zr", "Zr", "Si", "Si", "Si", "Si", "Zr", "Zr"], "cartesian_positions_angstrom": [[-15.94, 1.908, -15.335], [-6.135, 1.988, -14.802], [-11.159, 3.459, -14.424], [-1.122, 3.6, -14.312], [-18.143, 1.797, -13.92], [-8.774, 1.971, -13.699], [-13.645, 1.859, -13.741], [-4.316, 4.885, -13.662], [-14.297, 4.75, -13.699], [-17.758, 4.671, -13.639], [-1.71, 0.745, -13.75], [-7.804, 4.804, -13.434], [-11.194, 0.714, -12.891], [-5.962, 3.308, -12.159], [-3.499, 2.099, -12.225], [-5.945, 0.749, -12.066], [-16.106, 1.689, -12.092], [-19.86, 1.449, -12.014], [-12.292, 4.062, -11.892], [-9.765, 3.414, -11.81], [-19.822, 4.179, -11.934], [-15.995, 4.428, -11.705], [-3.317, 4.918, -10.905], [-8.263, 5.38, -10.612], [-9.96, 1.498, -10.15], [-14.087, 1.568, -10.094], [-1.961, 1.391, -10.085], [-12.117, 5.769, -10.016], [-17.99, 1.438, -9.949], [0.035, 5.487, -9.808], [-15.958, 5.7, -9.648], [-4.005, 4.362, -8.277], [-8.025, 4.342, -8.215], [-10.005, 2.845, -8.043], [-2.143, 2.777, -8.026], [-13.984, 2.824, -8.021], [-18.062, 2.824, -7.981], [-11.998, 4.294, -8.042], [-5.991, 3.135, -7.739], [-0.069, 4.123, -7.891], [-16.029, 4.157, -7.868], [-12.029, 0.0, -6.015], [-14.034, 1.418, -6.015], [-8.019, 0.0, -6.015], [-10.024, 1.418, -6.015], [-4.01, 0.0, -6.015], [-6.015, 1.418, -6.015], [0.0, 0.0, -6.015], [-2.005, 1.418, -6.015], [-16.039, 0.0, -6.015], [-18.044, 1.418, -6.015], [-10.024, 2.835, -4.01], [-12.029, 4.253, -4.01], [-6.015, 2.835, -4.01], [-8.019, 4.253, -4.01], [-2.005, 2.835, -4.01], [-4.01, 4.253, -4.01], [-18.044, 2.835, -4.01], [0.0, 4.253, -4.01], [-14.034, 2.835, -4.01], [-16.039, 4.253, -4.01], [-8.019, 0.0, -2.005], [-10.024, 1.418, -2.005], [-4.01, 0.0, -2.005], [-6.015, 1.418, -2.005], [0.0, 0.0, -2.005], [-2.005, 1.418, -2.005], [-16.039, 0.0, -2.005], [-18.044, 1.418, -2.005], [-12.029, 0.0, -2.005], [-14.034, 1.418, -2.005], [-6.015, 2.835, 0.0], [-8.019, 4.253, 0.0], [-2.005, 2.835, 0.0], [-4.01, 4.253, 0.0], [-18.044, 2.835, 0.0], [0.0, 4.253, 0.0], [-14.034, 2.835, 0.0], [-16.039, 4.253, 0.0], [-10.024, 2.835, 0.0], [-12.029, 4.253, 0.0], [-4.01, 0.0, 2.005], [-6.015, 1.418, 2.005], [0.0, 0.0, 2.005], [-2.005, 1.418, 2.005], [-16.039, 0.0, 2.005], [-18.044, 1.418, 2.005], [-12.029, 0.0, 2.005], [-14.034, 1.418, 2.005], [-8.019, 0.0, 2.005], [-10.024, 1.418, 2.005], [-2.005, 2.835, 4.01], [-4.01, 4.253, 4.01], [-18.044, 2.835, 4.01], [0.0, 4.253, 4.01], [-14.034, 2.835, 4.01], [-16.039, 4.253, 4.01], [-10.024, 2.835, 4.01], [-12.029, 4.253, 4.01], [-6.015, 2.835, 4.01], [-8.019, 4.253, 4.01], [0.0, 0.0, 6.015], [-2.005, 1.418, 6.015], [-16.039, 0.0, 6.015], [-18.044, 1.418, 6.015], [-12.029, 0.0, 6.015], [-14.034, 1.418, 6.015], [-8.019, 0.0, 6.015], [-10.024, 1.418, 6.015], [-4.01, 0.0, 6.015], [-6.015, 1.418, 6.015], [-20.0, 4.205, 7.89], [-16.043, 4.193, 7.979], [-12.051, 4.238, 7.995], [-4.046, 4.275, 8.109], [-2.008, 2.89, 7.972], [-8.008, 4.25, 8.122], [-18.036, 2.775, 8.019], [-10.029, 2.874, 7.991], [-14.026, 2.807, 8.033], [-6.019, 2.769, 8.134], [-19.979, 5.53, 9.916], [-16.087, 5.579, 9.915], [-1.882, 1.426, 9.947], [-12.164, 5.583, 9.995], [-3.997, 5.792, 10.076], [-10.156, 1.396, 9.949], [-8.086, 5.729, 10.097], [-18.083, 1.514, 10.118], [-14.034, 1.512, 10.138], [-6.1, 1.474, 10.562], [-0.911, 3.527, 11.148], [-2.986, 4.473, 12.061], [-9.629, 2.474, 12.036], [-15.892, 1.512, 12.09], [-12.333, 4.329, 12.11], [-16.277, 4.378, 12.258], [-18.739, 2.93, 12.561], [-8.56, 4.754, 12.363], [-5.92, 5.429, 12.586], [-12.441, 1.508, 12.605], [-19.545, 5.894, 12.695], [-2.263, 1.507, 12.768], [-7.151, 2.659, 13.444], [-14.14, 4.362, 14.1], [-10.631, 4.342, 14.192], [-9.893, 1.487, 14.254], [-0.988, 4.286, 14.353], [-4.82, 1.389, 14.357], [-16.874, 2.834, 14.449], [-4.141, 4.145, 14.408], [-14.57, 1.524, 14.388], [-0.156, 1.572, 14.558], [-17.454, 5.708, 14.729], [-7.395, 5.578, 14.989], [-12.275, 1.525, 15.825], [-2.495, 1.482, 15.926], [-5.803, 2.854, 16.605], [-15.613, 2.926, 16.726], [-19.883, 5.768, 16.524], [-9.815, 5.694, 16.501], [-4.916, 5.721, 16.598], [-14.841, 5.769, 16.5], [-18.915, 2.985, 16.479], [-8.896, 2.878, 16.482], [-2.399, 4.293, 17.309], [-12.336, 4.322, 17.186], [-17.365, 5.838, 18.025], [-7.347, 5.806, 18.085], [-0.831, 1.577, 18.774], [-10.739, 1.526, 18.721], [-14.819, 4.456, 18.853], [-4.824, 4.37, 18.846], [-19.925, 4.335, 18.757], [-9.833, 4.354, 18.723], [-13.845, 1.545, 18.8], [-3.927, 1.534, 18.872], [-17.388, 2.973, 19.492], [-7.31, 2.916, 19.462], [-12.278, 4.426, 20.295], [-2.342, 4.5, 20.431], [-15.855, 5.882, 21.06], [-5.78, 5.816, 21.087], [-9.759, 2.979, 20.972], [-19.905, 3.065, 21.054], [-14.878, 3.026, 21.026], [-4.82, 3.022, 21.138], [-8.862, 5.828, 20.958], [-19.108, 5.926, 20.844]]}, "structure_relaxed_in_r2scan": {"lattice_angstrom": [[0.0, 5.671, 0.0], [-20.049, 0.0, 0.0], [3.811, -0.34, 36.917]], "species": ["Zr", "Zr", "Zr", "Zr", "Si", "Si", "Si", "Zr", "Zr", "Zr", "As", "Zr", "Zr", "As", "Zr", "As", "Zr", "Zr", "As", "Ga", "As", "As", "Ga", "Ga", "As", "As", "As", "Ga", "As", "Ga", "Ga", "As", "As", "Ga", "Ga", "Ga", "Ga", "As", "Ga", "As", "As", "Ga", "As", "Ga", "As", "Ga", "As", "Ga", "As", "Ga", "As", "Ga", "As", "Ga", "As", "Ga", "As", "Ga", "As", "Ga", "As", "Ga", "As", "Ga", "As", "Ga", "As", "Ga", "As", "Ga", "As", "Ga", "As", "Ga", "As", "Ga", "As", "Ga", "As", "Ga", "As", "Ga", "As", "Ga", "As", "Ga", "As", "Ga", "As", "Ga", "As", "Ga", "As", "Ga", "As", "Ga", "As", "Ga", "As", "Ga", "As", "Ga", "As", "Ga", "As", "Ga", "As", "Ga", "As", "Ga", "As", "As", "As", "As", "As", "Ga", "As", "Ga", "Ga", "Ga", "Ga", "Ga", "Ga", "As", "Ga", "Ga", "As", "Ga", "As", "As", "As", "Ga", "As", "Ga", "Zr", "As", "As", "Zr", "As", "Ga", "Zr", "As", "Zr", "Zr", "Zr", "Zr", "Si", "Zr", "Si", "Ga", "Zr", "Si", "Si", "Zr", "Zr", "Zr", "Zr", "Zr", "Zr", "Si", "Si", "Si", "Si", "Zr", "Zr", "Zr", "Zr", "Zr", "Zr", "Zr", "Zr", "Si", "Si", "Si", "Si", "Zr", "Zr", "Zr", "Zr", "Zr", "Zr", "Zr", "Zr", "Si", "Si", "Si", "Si", "Zr", "Zr"], "cartesian_positions_angstrom": [[-15.94, 1.89, -15.344], [-6.177, 1.988, -14.768], [-11.205, 3.477, -14.438], [-1.072, 3.554, -14.334], [-18.127, 1.844, -13.906], [-8.823, 1.977, -13.704], [-13.655, 1.823, -13.729], [-4.256, 4.9, -13.621], [-14.308, 4.747, -13.726], [-17.728, 4.722, -13.662], [-1.664, 0.669, -13.738], [-7.846, 4.826, -13.438], [-11.19, 0.675, -12.882], [-5.955, 3.332, -12.153], [-3.463, 2.138, -12.354], [-5.913, 0.783, -12.055], [-16.118, 1.71, -12.102], [-19.822, 1.514, -12.003], [-12.346, 4.052, -11.851], [-9.862, 3.412, -11.857], [-19.765, 4.204, -11.922], [-15.999, 4.413, -11.696], [-3.22, 5.002, -10.909], [-8.331, 5.41, -10.641], [-9.99, 1.559, -10.148], [-14.094, 1.582, -10.072], [-1.952, 1.44, -10.099], [-12.134, 5.782, -10.021], [-17.989, 1.376, -9.944], [0.002, 5.492, -9.81], [-15.916, 5.695, -9.645], [-3.982, 4.391, -8.252], [-8.038, 4.366, -8.214], [-10.002, 2.865, -8.028], [-2.134, 2.783, -8.031], [-13.988, 2.828, -8.016], [-18.065, 2.804, -8.005], [-12.004, 4.306, -8.034], [-5.984, 3.169, -7.745], [-0.062, 4.125, -7.888], [-16.035, 4.152, -7.86], [-12.029, 0.0, -6.015], [-14.034, 1.418, -6.015], [-8.019, 0.0, -6.015], [-10.024, 1.418, -6.015], [-4.01, 0.0, -6.015], [-6.015, 1.418, -6.015], [0.0, 0.0, -6.015], [-2.005, 1.418, -6.015], [-16.039, 0.0, -6.015], [-18.044, 1.418, -6.015], [-10.024, 2.835, -4.01], [-12.029, 4.253, -4.01], [-6.015, 2.835, -4.01], [-8.019, 4.253, -4.01], [-2.005, 2.835, -4.01], [-4.01, 4.253, -4.01], [-18.044, 2.835, -4.01], [0.0, 4.253, -4.01], [-14.034, 2.835, -4.01], [-16.039, 4.253, -4.01], [-8.019, 0.0, -2.005], [-10.024, 1.418, -2.005], [-4.01, 0.0, -2.005], [-6.015, 1.418, -2.005], [0.0, 0.0, -2.005], [-2.005, 1.418, -2.005], [-16.039, 0.0, -2.005], [-18.044, 1.418, -2.005], [-12.029, 0.0, -2.005], [-14.034, 1.418, -2.005], [-6.015, 2.835, 0.0], [-8.019, 4.253, 0.0], [-2.005, 2.835, 0.0], [-4.01, 4.253, 0.0], [-18.044, 2.835, 0.0], [0.0, 4.253, 0.0], [-14.034, 2.835, 0.0], [-16.039, 4.253, 0.0], [-10.024, 2.835, 0.0], [-12.029, 4.253, 0.0], [-4.01, 0.0, 2.005], [-6.015, 1.418, 2.005], [0.0, 0.0, 2.005], [-2.005, 1.418, 2.005], [-16.039, 0.0, 2.005], [-18.044, 1.418, 2.005], [-12.029, 0.0, 2.005], [-14.034, 1.418, 2.005], [-8.019, 0.0, 2.005], [-10.024, 1.418, 2.005], [-2.005, 2.835, 4.01], [-4.01, 4.253, 4.01], [-18.044, 2.835, 4.01], [0.0, 4.253, 4.01], [-14.034, 2.835, 4.01], [-16.039, 4.253, 4.01], [-10.024, 2.835, 4.01], [-12.029, 4.253, 4.01], [-6.015, 2.835, 4.01], [-8.019, 4.253, 4.01], [0.0, 0.0, 6.015], [-2.005, 1.418, 6.015], [-16.039, 0.0, 6.015], [-18.044, 1.418, 6.015], [-12.029, 0.0, 6.015], [-14.034, 1.418, 6.015], [-8.019, 0.0, 6.015], [-10.024, 1.418, 6.015], [-4.01, 0.0, 6.015], [-6.015, 1.418, 6.015], [-19.993, 4.213, 7.881], [-16.031, 4.186, 7.974], [-12.045, 4.234, 7.991], [-4.036, 4.24, 8.056], [-1.988, 2.882, 7.972], [-8.005, 4.239, 8.096], [-18.032, 2.778, 8.019], [-10.029, 2.861, 8.009], [-14.015, 2.781, 8.067], [-6.018, 2.741, 8.157], [-19.977, 5.544, 9.918], [-16.093, 5.562, 9.922], [-1.879, 1.426, 9.941], [-12.124, 5.567, 10.007], [-3.967, 5.735, 10.017], [-10.124, 1.405, 9.976], [-8.056, 5.714, 10.094], [-18.091, 1.502, 10.093], [-14.048, 1.456, 10.147], [-6.044, 1.438, 10.489], [-0.916, 3.556, 11.168], [-2.976, 4.485, 12.032], [-9.821, 2.654, 12.03], [-15.922, 1.477, 12.124], [-12.32, 4.248, 12.077], [-16.27, 4.35, 12.275], [-18.723, 2.93, 12.523], [-8.541, 4.754, 12.354], [-5.934, 5.527, 12.664], [-12.504, 1.476, 12.613], [-19.56, 5.945, 12.722], [-2.272, 1.521, 12.748], [-7.161, 2.745, 13.539], [-14.119, 4.339, 14.112], [-10.649, 4.404, 14.223], [-9.907, 1.55, 14.23], [-1.018, 4.389, 14.338], [-4.794, 1.482, 14.36], [-16.897, 2.849, 14.46], [-4.152, 4.212, 14.388], [-14.585, 1.533, 14.395], [-0.182, 1.681, 14.559], [-17.42, 5.681, 14.703], [-7.422, 5.647, 14.989], [-12.274, 1.564, 15.806], [-2.496, 1.54, 15.924], [-5.795, 2.9, 16.592], [-15.593, 2.969, 16.715], [-19.937, 5.816, 16.537], [-9.821, 5.745, 16.512], [-4.906, 5.763, 16.595], [-14.854, 5.802, 16.476], [-18.937, 3.019, 16.489], [-8.902, 2.922, 16.451], [-2.422, 4.332, 17.326], [-12.344, 4.37, 17.156], [-17.375, 5.858, 18.009], [-7.347, 5.824, 18.062], [-0.836, 1.591, 18.82], [-10.742, 1.556, 18.7], [-14.814, 4.472, 18.86], [-4.855, 4.404, 18.844], [-19.935, 4.364, 18.776], [-9.819, 4.371, 18.708], [-13.868, 1.574, 18.773], [-3.939, 1.567, 18.872], [-17.392, 2.979, 19.497], [-7.332, 2.945, 19.444], [-12.243, 4.412, 20.28], [-2.361, 4.503, 20.411], [-15.831, 5.894, 21.088], [-5.822, 5.803, 21.086], [-9.766, 2.962, 20.94], [-19.895, 3.041, 21.115], [-14.838, 3.02, 21.01], [-4.856, 3.022, 21.133], [-8.88, 5.806, 20.951], [-19.096, 5.95, 20.874]]}}], "notes_on_the_results": {"notes": ["in cell 2 the two interfaces together are rich in the semiconductor's anions, as the search could choose among a face's endings and add atoms; a real contact with fewer to draw on could have another barrier", "in all of its cells the two crystals have mixed, so the interface isn't abrupt: the barrier there is that of the mixed layer found, and not of the contact's own crystal and face, and the interface energy includes the heat of that reaction, as far as this thin cell and short search let it go", "the search could add or remove atoms at the chemical potentials given, as if from a reservoir, and the interface energy includes what that gained; had the two crystals been their only source, with pure elements left over, the same cells would give 0.94 J/m², or less if those elements reacted in turn", "the calculated gap is 0.2 to 0.4 eV narrower than the measured one"]}, "run_times": ["structure search with the learned potential PET-MAD, 2 runs (189 to 201 atoms): 744 to 1,391 s each on 16 vCPUs (AMD EPYC).", "r²SCAN relaxation in our DFT code, 2 runs (189 to 201 atoms): 402 to 586 s each on 60 vCPUs (AMD EPYC).", "r²SCAN single point in our DFT code (201 atoms): 1,080 s on 60 vCPUs (Intel Xeon).", "r²SCAN single point in our DFT code (189 atoms): 289 s on 60 vCPUs (AMD EPYC)."]}